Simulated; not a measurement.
{"material": "amorphous C₄₈B₄₂Si₁₀ at 2.847 g/cm³", "nominal_atomic_percent": {"B": 42.0, "C": 48.0, "Si": 10.0}, "how_its_cells_were_made": "Learned potentials (NEPs) cooled 6 melts of about 100 atoms (starting temperature 3900 to 4200 K) at 8.5 to 34 K/ps, at the stated density. Of several coolings of each, the amorphous one of lowest energy was annealed by the learned potential PET-MAD. The amorphous ones were 6 from the NEP fitted to PBEsol. VASP, in r²SCAN+rVV10 without spin, then relaxed each glass's atoms at 0 K. Springs hindered gas molecules from forming while it was hot. The density is an input. So fast a quench leaves far more dangling bonds than a real film has, and the composition may really crystallise or unmix.", "cells": 6, "density": {"method": "It's an input.", "g_per_cm3": 2.85}, "pressure": {"method": "The static pressure at that density, in r²SCAN+rVV10 by our DFT code.", "known_error": "It was within 1.5 GPa of VASP's in 19 films. It depends on the quench, and isn't a prediction of a deposited film's stress.", "caution": "Some of these results are doubtful; see the notes after them.", "gpa": 12.2, "notes_on_the_results": {"caution": ["At this density the quenched network is strongly compressed, so the values below aren't those of a film that is free of stress."]}}, "thermal_conductivity": {"method": "Calculated by the harmonic theory of Allen and Feldman, in r²SCAN+rVV10 without spin, by our plane-wave PAW DFT code. That relaxed each cell's atoms again at its volume, to 0.003 eV/Å, and found its force constants by perturbation theory, at 500 eV and the k-point (¼, ¼, ¼). They were interpolated to 4×4×4 wavevectors, with the long-ranged forces of the Born charges. Those forces are left out in cells 1, 2, 5 and 6, where the filled and empty levels at that k-point, which may be a defect's, lie within 0.5 eV, and the levels there are smeared by 0.05 eV. A mode's diffusivity sums its couplings to the others by the heat flux, and we gave that sum's delta function a Gaussian's standard deviation of 2.3 to 2.4 meV, which is four spacings of the lower half of the modes. The modes have Bose–Einstein statistics, and the structure is frozen at every temperature. Anharmonicity, the long free paths of sound waves, any electrons' heat and a film's interfaces are left out.", "known_error": "It failed its check, and can read far too low. For 17 films of silicon nitride, silicon and carbon at room temperature, it gave a median 0.7 of the measured value, and 0.4 to 1.0 for eight in ten. It told them apart no better than one constant does. Hydrogenated silicon came out at a third of the measured value, and a bulk diamond-like carbon at under a tenth. Three carbon films read 0.8 to 1.5 at room temperature, and 0.4 to 0.9 at 100 K.", "numerical_tests": "In tests on ten networks' cells, more k-points moved the value at 300 K by 1% or less, and the Born charges' forces by up to 3%. Twice the atoms raised silicon's by 11%. VASP's force constants, with our own sum, agreed within about 1% in one cell.", "cautions": ["Some of these results are doubtful; see the notes after them."], "at_300_k_w_per_m_k": 1.75, "its_standard_error_over_the_cells": 0.009, "by_cell_at_300_k_w_per_m_k": {"1": 1.74, "2": 1.74, "3": 1.78, "4": 1.73, "5": 1.75, "6": 1.72}, "thermal_diffusivity_at_300_k_mm2_per_s": 0.719, "by_temperature_w_per_m_k": {"100 K": 0.489, "150 K": 0.879, "200 K": 1.23, "250 K": 1.52, "300 K": 1.75, "400 K": 2.06, "500 K": 2.26, "600 K": 2.38}, "notes_on_the_results": {"cautions": ["In cells 2, 4 and 6, halving or doubling the Gaussian changes the value at 300 K by 11%.", "In every cell, halving or doubling the Gaussian changes the value at 100 K by 22 to 32%."]}}, "minimum_thermal_conductivity": {"method": "Cahill and Pohl's formula, for comparison, with the speeds of sound from Voigt's averages of VASP's r²SCAN+rVV10 elastic constants. For those a learned potential proposed how the ions follow a strain.", "known_error": "For 17 films, the value at 300 K was a median 0.75 of the measured one, and 0.55 to 1.5 for eight in ten. It told them apart no better than one constant does.", "longitudinal_and_transverse_speeds_km_per_s": [12.6, 7.15], "at_300_k_w_per_m_k": 1.9, "at_high_temperature_w_per_m_k": 3.9}, "thermodynamics": {"method": "Our harmonic sums over the same r²SCAN+rVV10 modes of our DFT code, at constant volume.", "known_error": "They weren't checked against measurements. They leave out anharmonicity, expansion, the glass transition and the configurational entropy.", "heat_capacity_j_per_g_k": {"100 K": 0.131, "150 K": 0.303, "200 K": 0.494, "250 K": 0.682, "300 K": 0.853, "400 K": 1.13, "500 K": 1.33, "600 K": 1.46}, "vibrational_entropy_at_300_k_j_per_k_and_mole_of_atoms": 6.79, "zero_point_energy_mev_per_atom": 134.0}, "vibrations": {"method": "Our sums over the same harmonic r²SCAN+rVV10 modes and Allen–Feldman diffusivities of our DFT code, with the cells pooled. A participation ratio is 1 where all atoms share a mode's energy equally.", "known_error": "They weren't checked against measurements. In four cells of various glasses, VASP's wavenumbers agreed within about 5 cm⁻¹ (root mean square). So small a cell describes the lowest band poorly, and overstates a localised mode's participation ratio.", "columns": ["per cent of the modes", "their mean diffusivity in mm²/s", "per cent of the conductivity at 300 K", "their mean participation ratio at Γ", "per cent of the infrared intensity at Γ, by the Born charges of cells 3 and 4"], "by_wavenumber_per_cm": {"0 to 100": [0.3, 4.251, 4.1, 0.16, 0.2], "100 to 200": [2.5, 1.979, 14.9, 0.28, 0.9], "200 to 300": [6.3, 1.036, 17.9, 0.41, 2.2], "300 to 400": [9.3, 0.8, 18.2, 0.43, 2.7], "400 to 500": [10.3, 0.717, 15.8, 0.48, 4.1], "500 to 600": [10.9, 0.61, 12.0, 0.47, 4.4], "600 to 700": [10.2, 0.52, 7.8, 0.48, 5.2], "700 to 800": [9.2, 0.409, 4.4, 0.42, 8.1], "800 to 900": [8.9, 0.299, 2.4, 0.37, 8.6], "900 to 1000": [8.8, 0.222, 1.4, 0.33, 12.7], "1000 to 1100": [9.1, 0.161, 0.8, 0.28, 17.1], "1100 to 1200": [7.7, 0.105, 0.3, 0.22, 17.9], "1200 to 1300": [4.5, 0.059, 0.1, 0.12, 12.6], "1300 to 1400": [1.9, 0.021, 0.0, 0.06, 3.0], "1400 to 1500": [0.3, 0.002, 0.0, 0.03, 0.3]}}, "run_times": ["r²SCAN+rVV10 relaxation, perturbation theory and Allen–Feldman sums in our DFT code, 4 runs (100 atoms): 279 to 302 s each on 16 vCPUs (AMD EPYC).", "r²SCAN+rVV10 relaxation, perturbation theory with a field and Allen–Feldman sums in our DFT code, 2 runs (100 atoms): 356 to 374 s each on 16 vCPUs (AMD EPYC)."]}